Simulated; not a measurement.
{"formula": "La3Rh2Ge7", "space_group": "Cmmm", "property": "electric field gradients and quadrupole couplings", "method": {"name": "r²SCAN", "program": "dft", "known_error": "In our tests on 74 crystals, 83 quadrupole couplings of various elements lay typically 10% from the measured ones, and within 25% four times in five, though small ones can be far off."}, "notes": ["The gradients are for atoms at rest. Vzz is the tensor's principal value of largest size. A coupling is the size of eQVzz/h, for the isotope's tabulated quadrupole moment Q (Stone, IAEA, INDC(NDS)-0833, 2021). A site's number counts its element's sites in the structure's order."], "caution": "Some of these results are doubtful; see the notes after them.", "structure": {"cell": {"a": 4.356, "b": 26.338, "c": 4.41}, "sites": [["La", "2a", 0, 0, 0], ["La", "4j", 0, 0.3169, 0.5], ["Rh", "4i", 0, 0.1286, 0], ["Ge", "2c", 0.5, 0, 0.5], ["Ge", "4i", 0, 0.2218, 0], ["Ge", "4i", 0, 0.4139, 0], ["Ge", "4j", 0, 0.0864, 0.5]], "relaxed_in": "r²SCAN", "starting_structure": "a calculated one from the Alexandria database"}, "values": {"sites": {"La1": {"Vzz_1e21_V_per_m2": -4.57, "asymmetry": 0.31, "Vzz_axis": "along b (towards a neighbouring Rh)", "isotope": "139La", "quadrupole_coupling_size_MHz": 22.7, "highest_NQR_line_MHz": 4.83}, "La2": {"Vzz_1e21_V_per_m2": -1.99, "asymmetry": 0.85, "Vzz_axis": "along a", "isotope": "139La", "quadrupole_coupling_size_MHz": 9.9, "highest_NQR_line_MHz": 1.96}, "Rh": {"Vzz_1e21_V_per_m2": -2.74, "asymmetry": 0.13}, "Ge1": {"Vzz_1e21_V_per_m2": 8.67, "asymmetry": 0.27, "isotope": "73Ge", "quadrupole_coupling_size_MHz": 41.1, "highest_NQR_line_MHz": 6.81}, "Ge2": {"Vzz_1e21_V_per_m2": 10.5, "asymmetry": 0.2, "isotope": "73Ge", "quadrupole_coupling_size_MHz": 49.7, "highest_NQR_line_MHz": 8.26}, "Ge3": {"Vzz_1e21_V_per_m2": 17.6, "asymmetry": 0.05, "isotope": "73Ge", "quadrupole_coupling_size_MHz": 83.6, "highest_NQR_line_MHz": 13.9}, "Ge4": {"Vzz_1e21_V_per_m2": 15.7, "asymmetry": 0.07, "isotope": "73Ge", "quadrupole_coupling_size_MHz": 74.3, "highest_NQR_line_MHz": 12.4}}}, "ground_state": {"method": "r²SCAN", "program": "dft", "energy_above_hull_meV_per_atom": 66, "magnetic_order": "none"}, "notes_on_the_results": {"notes": ["At Rh, Ge1, Ge2, Ge3 and Ge4, a coarser mesh of k-points may change the gradient by up to a quarter, or by 0.04 × 10²¹ V/m² where it is small.", "Where the asymmetry is near 1, Vzz's sign and axis say little."]}, "run_times": {"this_property": ["r²SCAN single point with electric field gradients, 2 runs (12 atoms): 17 s (495 k-points) and 23 s (720 k-points) on 16 vCPUs (AMD EPYC)."]}}